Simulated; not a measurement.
{"formula": "SrAg2V4O12", "space_group": "P4/nbm", "property": "dielectric response", "method": {"name": "r²SCAN perturbation theory, at 0 K", "program": "dft", "known_error": "In our tests against measurements, in r²SCAN, electronic permittivities under 5, in transition metals' compounds, were typically 10% off (4 crystals), and static ones under 20 were 4% off (85, mostly measured at room temperature)."}, "notes": ["The indices and the reflectance, at normal incidence, hold well below the gap and above the vibrations, and the polarisability is by Clausius and Mossotti's relation. A single permittivity is a mean over directions, and the single index and the reflectance follow from the mean electronic permittivity. The principal indices are listed lowest first, and the birefringence is their spread.", "Tensors have x along a and y in the plane of a and b, and a Born tensor is that of the atom at its site's listed position, with a row for each direction of the field. An element's sites are numbered in the structure's order.", "The listed frequencies are harmonic, at Γ and transverse, with each degenerate set given once. Stability away from Γ wasn't calculated.", "The remaining notes are on the crystal's structure and ground state.", "r²SCAN puts Cu's and Ag's filled d levels too high, so such a compound's gap is typically 0.8 to 1.5 eV too narrow, and can close."], "structure": {"origin_choice": 2, "cell": {"a": 10.543, "c": 4.976}, "sites": [["Ag", "4e", 0, 0, 0], ["Sr", "2a", 0.25, 0.25, 0], ["V", "8l", 0.5332, 0.25, 0.5], ["O", "8m", 0.1336, 0.8664, 0.3458], ["O", "16n", 0.0529, 0.1796, 0.2652]], "relaxed_in": "r²SCAN", "starting_structure": "a calculated one from the Materials Project"}, "values": {"static_permittivity": 8.74, "electronic_permittivity": 4.49, "ionic_permittivity": 4.25, "refractive_index": 2.12, "principal_refractive_indices": [2.111, 2.124, 2.124], "birefringence": 0.014, "reflectance_below_the_gap": 0.129, "electronic_polarisability_Å3_per_formula_unit": 35.5, "static_permittivity_tensor": [[9.19, 0, 0], [0, 9.19, 0], [0, 0, 7.85]], "electronic_permittivity_tensor": [[4.51, 0, 0], [0, 4.51, 0], [0, 0, 4.46]], "born_charges_e": [{"site": "Ag", "mean": 1.26, "tensor": [[1.2, -0.16, -0.08], [-0.16, 1.2, 0.08], [-0.07, 0.07, 1.38]]}, {"site": "Sr", "mean": 3.13, "tensor": [[3.16, 0, 0], [0, 3.16, 0], [0, 0, 3.07]]}, {"site": "V", "mean": 3.94, "tensor": [[4.12, 0, 0], [0, 4.65, 0.15], [0, -0.61, 3.07]]}, {"site": "O1", "mean": -2.0, "tensor": [[-2.66, -1.84, -0.27], [-1.84, -2.66, 0.27], [-0.17, 0.17, -0.66]]}, {"site": "O2", "mean": -1.68, "tensor": [[-1.61, 0.48, 0.95], [0.77, -1.5, -0.87], [1.1, -0.64, -1.93]]}], "infrared_active_frequencies_cm-1": [53, 56, 75, 84, 96, 118, 129, 146, 156, 180, 205, 221, 234, 249, 287, 336, 360, 367, 563, 603, 763, 892, 894, 921], "permittivity_that_each_adds": [0.07, 0.05, 0.36, 0.0, 0.15, 0.0, 0.04, 0.76, 0.96, 0.0, 0.0, 0.0, 0.16, 0.02, 0.0, 0.2, 0.04, 0.06, 0.09, 0.02, 0.91, 0.12, 0.24, 0.01], "other_optical_frequencies_cm-1": [37, 63, 64, 73, 88, 92, 96, 99, 110, 112, 118, 124, 130, 136, 146, 171, 181, 188, 189, 193, 208, 238, 249, 251, 252, 256, 264, 265, 270, 287, 296, 329, 332, 340, 349, 357, 362, 363, 369, 375, 380, 526, 531, 564, 616, 651, 652, 772, 776, 858, 871, 889, 896, 907, 910, 927, 927, 941, 944], "highest_polar_longitudinal_frequency_cm-1": 965}, "ground_state": {"method": "r²SCAN", "program": "dft", "energy_above_hull_meV_per_atom": 0, "magnetic_order": "none"}, "notes_on_the_results": {"notes": ["Of the 4.25 that the ions add to the mean permittivity, 0.96 comes from the vibration at 156 cm⁻¹ (kinetic energy 71% Sr, 12% O and 11% V), 0.91 from that at 763 cm⁻¹ (79% O and 21% V) and 0.76 from that at 146 cm⁻¹ (44% Sr, 28% O, 16% Ag and 12% V). The lowest vibration that adds 0.1 or more is at 75 cm⁻¹ (58% Ag, 22% O and 15% V), and adds 0.36. The polar vibrations' mean frequency, weighted by what each adds and taken over inverse squares, is 151 cm⁻¹. That leaves out those under 56 cm⁻¹, which together add only 0.07.", "The lowest optical vibration's kinetic energy is 58% O, 29% V and 13% Sr, and the highest one's 79% O and 21% V.", "The structure's symmetry forbids piezoelectricity."]}, "run_times": {"this_property": ["r²SCAN DFPT Γ-point phonons, permittivity and Born charges with their ground state (38 atoms, 32 k-points, further k-points of its own for the field's response): 1.8 min on 16 vCPUs (AMD EPYC)."]}}